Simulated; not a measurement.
{"formula": "Bi2Te2O5(TeO3)2", "space_group": "P2_1/c", "property": "doping limits", "method": {"name": "r²SCAN supercells of the charged native defects, at one k-point, corrected for their size, and set against HSE06's band edges", "program": "VASP 6.6.1, with our DFT code for the band edges and the permittivity, and pydefect 0.10.1 for the correction", "known_error": "Where two crystals' limits differed by 0.75 eV or more, the one with the lower value had reached the higher measured carrier density in 26 of 26 p-type pairs, mostly against three oxides, and 36 of 47 n-type ones, and in wide gaps the limits can be too hopeful by 0.7 eV or more."}, "notes": ["A limit is the Fermi level at which the first of these native defects costs nothing, and says nothing of whether a dopant dissolves or is shallow.", "The remaining notes are on the crystal's structure and ground state.", "Without spin–orbit coupling, the gap in r²SCAN of a compound of Pb, Bi or Po can be far wider than the real one, as it is in PbTe and Bi₂Te₃.", "With spin–orbit coupling a gap in r²SCAN is usually too narrow, so it needn't be nearer the real one than the gap without."], "caution": "Some of these results are doubtful; see the notes after them.", "structure": {"cell": {"a": 7.019, "b": 8.015, "c": 19.64, "beta": 105.76}, "sites": [["Bi", "4e", 0.143, 0.1183, 0.0778], ["Bi", "4e", 0.347, 0.6106, 0.915], ["Te", "4e", 0.0351, 0.1643, 0.2542], ["Te", "4e", 0.1827, 0.6431, 0.0722], ["Te", "4e", 0.3395, 0.1197, 0.926], ["Te", "4e", 0.4874, 0.0846, 0.7424], ["O", "4e", 0.0571, 0.6762, 0.9702], ["O", "4e", 0.0637, 0.6466, 0.3444], ["O", "4e", 0.0991, 0.0717, 0.958], ["O", "4e", 0.2062, 0.5226, 0.7666], ["O", "4e", 0.2077, 0.154, 0.7493], ["O", "4e", 0.2439, 0.169, 0.3925], ["O", "4e", 0.321, 0.6544, 0.5836], ["O", "4e", 0.3673, 0.519, 0.0373], ["O", "4e", 0.3856, 0.6033, 0.1885], ["O", "4e", 0.4616, 0.1724, 0.0218], ["O", "4e", 0.4765, 0.224, 0.6649]], "relaxed_in": "r²SCAN", "starting_structure": "a measured one from the Crystallography Open Database"}, "values": {"host_band_gap_eV": 4.07, "p_type_limit_above_valence_band_eV": 1.56, "n_type_limit_below_conduction_band_eV": 1.32, "growth_for_these_limits": "the best for each doping"}, "ground_state": {"method": "r²SCAN", "program": "our DFT code", "energy_above_hull_meV_per_atom": 0, "magnetic_order": "none"}, "notes_on_the_results": {"notes": ["The limits are from vacancies of Bi, Te and O; the vacancy of a whole TeO₃ ion; interstitial Bi, Te and O; the antisites O on Bi, O on Te, Bi on O, Bi on Te, Te on O and Te on Bi. Of the sites of Te and O, only three each were calculated. Net charges are in brackets, with any spin. With its electrons paired, each is taken at its usual charges, or, if it has none, at growing charges of both signs, up to one that is too great for it, and beyond 4 only as far as its ions' full charges lead. Unpaired electrons are tried where one of those states has a level for them. A listed state needn't be the defect's stable one anywhere in the gap, and at a high charge may include carriers that the host traps beside it. No molecular ion was calculated as an interstitial. The supercell has 136 atoms, and its images lie 10.7 Å apart. There, at one mean-value k-point, away from Γ, VASP relaxed 183 defect structures with PBEsol, and then, with r²SCAN, each defect's best at each charge that it held. A relaxation stops, often at its first step in the second functional, once it is predicted to gain under 4 meV more in the first or 8 meV in the second, and that gain is counted. One that runs out of steps may have up to 50 meV left. The size correction (after Kumagai and Oba) uses a static permittivity of 25 to 30 by axis.", "Aligned by the mean electrostatic potential, HSE06's valence-band top lies 0.50 eV below r²SCAN's, and its conduction-band bottom 0.27 eV above r²SCAN's, whose gap is 3.30 eV with the supercell's settings. These values leave out spin–orbit coupling, which narrows the ground state's gap by 0.27 eV. The chemical potentials are bounded by the crystal's competing phases, calculated in our DFT code with r²SCAN at 0 K, and by O₂ at 1000 K and 1 bar, with free energies from CODATA and the NIST-JANAF tables. Any lower form of its own formula is ignored.", "p-type limit: 1.56 eV, counted from the valence-band top into the gap. With the Fermi level there, Te on Bi (+) costs nothing. This is in the growth that favours p-type doping most, with chemical potentials, counted from the elements at 0 K, of −1.67 eV for Bi, −0.74 eV for Te and −1.24 eV for O, in equilibrium with solid Bi₂O(TeO₃)₂ from the Materials Project and solid BiTeO₄ from the Materials Project.", "In that growth, with the Fermi level at the valence-band top, the formation energies, in the order in which the donors would pin it, are −1.56 eV for Te on Bi (+), −2.67 eV for the O vacancy (2+), −6.51 eV for Te on O (6+), −4.50 eV for Te on O (5+, spin 1/2), −5.09 eV for interstitial Te (6+), −3.36 eV for interstitial Te (4+), −4.16 eV for Bi on O (5+), −3.25 eV for Te on O (4+), −1.56 eV for the TeO₃ vacancy (2+), −3.75 eV for interstitial Bi (5+), −2.28 eV for Bi on O (4+, spin 1/2), −2.17 eV for interstitial Bi (4+, spin 1/2), −1.54 eV for interstitial Bi (3+), −1.13 eV for Bi on O (3+), −1.12 eV for interstitial Te (3+, spin 1/2), −0.83 eV for Te on O (3+, spin 1/2), −0.19 eV for the O vacancy (+, spin 1/2), 0.12 eV for Bi on Te (+), 0.48 eV for interstitial Bi (2+, spin 1/2), 0.61 eV for Te on O (2+), 1.68 eV for O on Bi (4+, spin 1/2), 1.75 eV for Bi on O (2+, spin 1/2), 3.40 eV for O on Bi (3+, spin 1), 1.64 eV for the TeO₃ vacancy (+, spin 1/2), 3.47 eV for O on Bi (2+, spin 1/2), 4.20 eV for O on Te (2+), 2.40 eV for Te on O (+, spin 1/2), 3.42 eV for Bi on O (+), 4.82 eV for O on Te (+, spin 1/2) and 5.16 eV for O on Bi (+). For a lower form of O on Bi (3+, spin 1), a lower form of O on Te (2+), O on Te (4+) and a lower form of Bi on O (5+) there is only a rough estimate from PBEsol, by which each would pin the Fermi level later. Te on Bi (+) has 5 O at 1.93 to 2.53 Å, where Bi had 5 O at 2.20 to 2.51 Å, and lies 0.3 Å off the site.", "n-type limit: 1.32 eV, counted from the conduction-band bottom into the gap. With the Fermi level there, interstitial O (2−) and Bi on Te (−) cost nothing. This is in the growth that favours n-type doping most, with chemical potentials, counted from the elements at 0 K, of −1.18 eV for Bi, 0.00 eV for Te and −1.60 eV for O, in equilibrium with elemental Te.", "In that growth, with the Fermi level at the conduction-band bottom, the formation energies, in the order in which the acceptors would pin it, are −2.65 eV for interstitial O (2−), −1.32 eV for Bi on Te (−), −3.84 eV for the Bi vacancy (3−), −4.96 eV for the Te vacancy (4−), −7.19 eV for O on Te (6−), −5.00 eV for O on Te (5−, spin 1/2), −2.47 eV for the Te vacancy (3−, spin 1/2), −2.46 eV for Te on O (4−), −2.38 eV for O on Te (4−), −1.32 eV for Te on O (3−, spin 1/2), −0.75 eV for Te on O (2−), −0.87 eV for O on Bi (3−), −0.59 eV for O on Te (3−, spin 1/2), −0.19 eV for the Bi vacancy (2−, spin 1/2), 0.06 eV for interstitial O (−, spin 1/2), 1.22 eV for Bi on O (3−), 1.45 eV for O on Bi (2−, spin 1/2), 1.82 eV for O on Te (2−), 1.16 eV for Te on O (−, spin 1/2), 2.57 eV for Bi on O (2−, spin 1/2), 3.99 eV for Bi on O (−), 4.04 eV for O on Te (−, spin 1/2) and 4.36 eV for O on Bi (−). Interstitial O (2−) has 2 Te at 1.88 to 2.28 Å, and 2 O atoms have moved 0.8 Å off their sites.", "HSE06 often falls short in a gap this wide. DD-RSH-CAM, a hybrid whose exact exchange follows the crystal's screening in r²SCAN, puts the band edges 4.8 eV apart, by our DFT code and without spin–orbit coupling. In oxides that is often 0.5 eV or more too wide. With its edges in place of HSE06's, the same defects would give a p-type limit of 2.06 eV and an n-type limit of 1.58 eV. In our tests on four oxides and nitrides, published n-type limits lay within about 0.2 eV of DD-RSH-CAM's, and three p-type ones between the two hybrids'.", "Interstitial Te (5+), Te on Bi (3+) and Te on Bi (2+) are left out, since each doesn't hold that charge here, and takes electrons from the valence band or from distant atoms. O on Bi (5−) and O on Bi (4−) are left out, since each doesn't hold that charge here, and gives electrons to the conduction band or to distant atoms. Whether a defect holds a charge was tested only in PBEsol or r²SCAN, so a state that is left out might be held with the Fermi level between r²SCAN's band edge and HSE06's. One of the runs for O on Bi (5−) gave no usable energy, so a cheaper form may have been missed. A hole or an electron in a wide orbital that is made of a band's own states is taken to move with that band's edge from r²SCAN to HSE06. The formation energies above include that change, which is 0.50 eV for the Bi vacancy (2−, spin 1/2).", "The remaining notes are on the crystal's structure and ground state.", "The ground state's band edges weren't searched for again with spin–orbit coupling, so its gap with that may be too wide."]}, "run_times": {"this_property": ["Our DFT code, r²SCAN single point (68 atoms, 12 k-points): 15 s on 16 vCPUs (AMD EPYC).", "Our DFT code, HSE06 single point with band energies (68 atoms, 4 k-points, bands at 3 k-points): 6.6 min on 32 vCPUs (AMD EPYC).", "Our DFT code, r²SCAN single point with band energies (68 atoms, 24 k-points, bands at 4 k-points): 29 s on 16 vCPUs (AMD EPYC).", "Our DFT code, r²SCAN DFPT Γ-point phonons, permittivity and Born charges with their ground state (68 atoms, 12 k-points, further k-points of its own for the field's response): 11 min on 16 vCPUs (AMD EPYC).", "Our DFT code, r²SCAN DFPT Γ-point phonons with their ground state (68 atoms, 40 k-points): 42 min on 16 vCPUs (AMD EPYC).", "pydefect, finite-size charge corrections, 235 runs: 2 to 5 s each on 4 vCPUs, summing to 13 min.", "Our DFT code, r²SCAN DFPT permittivity and Born charges with their ground state (68 atoms, 12 k-points, further k-points of its own for the field's response): 1.8 min on 16 vCPUs (AMD EPYC).", "Our DFT code, RPA@r²SCAN dielectric matrix at one q-point with its ground state (68 atoms, 2 k-points, 4,436 empty bands, 100 eV screening cutoff): 16 min on 16 vCPUs (AMD EPYC).", "Our DFT code, DD-RSH-CAM single point (68 atoms, 4 k-points): 4.4 min on 32 vCPUs (AMD EPYC).", "Our DFT code, DD-RSH-CAM's screened stand-in single point with band energies (68 atoms, 4 k-points, bands at 3 k-points): 8.0 min on 32 vCPUs (AMD EPYC).", "Its runs, timed or not, include those on the perfect crystal, and any on an element, but not those behind its hull of competing phases."]}}